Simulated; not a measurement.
{"formula": "Cu2SiS3", "space_group": "Cc", "property": "Raman spectrum", "method": {"name": "harmonic modes at Γ, from force constants, Born charges and Raman tensors by perturbation theory in r²SCAN, with Placzek's formula for a powder's areas at 532 nm and 300 K, off resonance", "program": "The DFT code, with our own scripts for the modes, their symmetries and their areas", "known_error": "In our tests on 40 insulators, half of 110 measured Raman lines were met within 1.4%, and nine in ten within 7%; the line of largest area was the one that is measured strongest in 8 of 10 crystals (whose spectra we took from memory), and no efficiency was set against a measured one."}, "notes": ["Strongest means of largest area. Widths aren't calculated, and a narrow line may stand taller.", "Only a few kinds of bond are examined in naming a mode's motion, so it may also stretch others.", "The remaining notes are on the crystal's structure and ground state.", "r²SCAN puts Cu's and Ag's filled d levels too high, so such a compound's gap is typically 0.6 to 1.1 eV too narrow, and can close."], "caution": "Some of these results are doubtful; see the notes after them.", "values": {"lines_allowed_by_symmetry": 33, "strongest_line_cm-1": 351, "strongest_line_percent_of_area": 22, "strongest_line_efficiency_1e-9_per_cm_per_sr": 2900, "total_efficiency_1e-9_per_cm_per_sr": 13000, "lines": [{"frequency_cm-1": 70, "symmetry": "A″", "area_percent_of_strongest": 1, "kinetic_energy_and_motion": "Cu 81%, S 17%"}, {"frequency_cm-1": 72, "symmetry": "A′", "area_percent_of_strongest": 3, "kinetic_energy_and_motion": "Cu 78%, S 20%"}, {"frequency_cm-1": 74, "symmetry": "A′", "area_percent_of_strongest": "<1", "kinetic_energy_and_motion": "Cu 81%, S 18%"}, {"frequency_cm-1": 83, "symmetry": "A″", "area_percent_of_strongest": 5, "kinetic_energy_and_motion": "Cu 81%, S 18%"}, {"frequency_cm-1": 92, "symmetry": "A″", "area_percent_of_strongest": 4, "kinetic_energy_and_motion": "Cu 89%"}, {"frequency_cm-1": 96, "symmetry": "A′", "area_percent_of_strongest": 4, "kinetic_energy_and_motion": "Cu 86%"}, {"frequency_cm-1": 112, "symmetry": "A′", "area_percent_of_strongest": 8, "kinetic_energy_and_motion": "Cu 78%"}, {"frequency_cm-1": 116, "symmetry": "A″", "area_percent_of_strongest": 1, "kinetic_energy_and_motion": "Cu 83%"}, {"frequency_cm-1": 122, "symmetry": "A″", "area_percent_of_strongest": 6, "kinetic_energy_and_motion": "Cu 79%"}, {"frequency_cm-1": 151, "symmetry": "A′", "area_percent_of_strongest": 3, "kinetic_energy_and_motion": "Cu 40%, S 30%, Si 30%"}, {"frequency_cm-1": 165, "symmetry": "A′", "area_percent_of_strongest": 11, "kinetic_energy_and_motion": "Cu 57%, S 30%"}, {"frequency_cm-1": 174, "symmetry": "A″", "area_percent_of_strongest": 4, "kinetic_energy_and_motion": "Cu 53%, S 30%, Si 17%"}, {"frequency_cm-1": 191, "symmetry": "A″", "area_percent_of_strongest": "<1", "kinetic_energy_and_motion": "S 45%, Cu 31%, Si 24%"}, {"frequency_cm-1": 208, "symmetry": "A′", "area_percent_of_strongest": 1, "kinetic_energy_and_motion": "S 48%, Si 29%, Cu 22%"}, {"frequency_cm-1": 241, "symmetry": "A″", "area_percent_of_strongest": 5, "kinetic_energy_and_motion": "S 71%, Si 17%"}, {"frequency_cm-1": 260, "symmetry": "A″", "area_percent_of_strongest": 36, "kinetic_energy_and_motion": "S 80%"}, {"frequency_cm-1": 261, "symmetry": "A′", "area_percent_of_strongest": 28, "kinetic_energy_and_motion": "S 85%"}, {"frequency_cm-1": 275, "symmetry": "A′", "area_percent_of_strongest": 51, "kinetic_energy_and_motion": "S 81%, Cu 17%"}, {"frequency_cm-1": 277, "symmetry": "A′", "area_percent_of_strongest": 33, "kinetic_energy_and_motion": "S 85%"}, {"frequency_cm-1": 286, "symmetry": "A″", "area_percent_of_strongest": 22, "kinetic_energy_and_motion": "S 92%"}, {"frequency_cm-1": 291, "symmetry": "A′", "area_percent_of_strongest": 11, "kinetic_energy_and_motion": "S 90%"}, {"frequency_cm-1": 302, "symmetry": "A″", "area_percent_of_strongest": "<1", "kinetic_energy_and_motion": "S 82%"}, {"frequency_cm-1": 308, "symmetry": "A″", "area_percent_of_strongest": 13, "kinetic_energy_and_motion": "S 87%"}, {"frequency_cm-1": 312, "symmetry": "A′", "area_percent_of_strongest": 5, "kinetic_energy_and_motion": "S 82%"}, {"frequency_cm-1": 331, "symmetry": "A″", "area_percent_of_strongest": 1, "kinetic_energy_and_motion": "S 94%"}, {"frequency_cm-1": 351, "symmetry": "A′", "area_percent_of_strongest": 100, "kinetic_energy_and_motion": "S 89%"}, {"frequency_cm-1": 358, "symmetry": "A″", "area_percent_of_strongest": 2, "kinetic_energy_and_motion": "S 88%; stretches Si–S"}, {"frequency_cm-1": 383, "symmetry": "A′", "area_percent_of_strongest": 3, "kinetic_energy_and_motion": "S 59%, Si 41%; stretches Si–S"}, {"frequency_cm-1": 427, "symmetry": "A″", "area_percent_of_strongest": 1, "kinetic_energy_and_motion": "Si 62%, S 38%; stretches Si–S"}, {"frequency_cm-1": 475, "symmetry": "A″", "area_percent_of_strongest": 4, "kinetic_energy_and_motion": "S 50%, Si 50%; stretches Si–S"}, {"frequency_cm-1": 501, "symmetry": "A′", "area_percent_of_strongest": 73, "kinetic_energy_and_motion": "Si 55%, S 45%; stretches Si–S"}, {"frequency_cm-1": 553, "symmetry": "A′", "area_percent_of_strongest": 2, "kinetic_energy_and_motion": "Si 63%, S 37%; stretches Si–S"}, {"frequency_cm-1": 553, "symmetry": "A″", "area_percent_of_strongest": 1, "kinetic_energy_and_motion": "Si 62%, S 38%; stretches Si–S"}], "optical_modes_by_where_symmetry_allows_them": {"Raman and infrared": "16A′ + 17A″"}, "mean_electronic_permittivity": 7.89}, "structure": {"cell": {"a": 6.308, "b": 11.103, "c": 6.288, "beta": 108.32}, "sites": [["Cu", "4a", 0, 0.0875, 0], ["Cu", "4a", 0, 0.2549, 0.4969], ["Si", "4a", 0.0215, 0.4152, 0.0197], ["S", "4a", 0.3716, 0.4158, 0.1168], ["S", "4a", 0.3821, 0.2387, 0.6171], ["S", "4a", 0.387, 0.0758, 0.1442]], "relaxed_in": "r²SCAN", "starting_structure": "a calculated one from the Materials Project"}, "ground_state": {"method": "r²SCAN", "program": "dft", "energy_above_hull_meV_per_atom": 6, "magnetic_order": "none"}, "notes_on_the_results": {"notes": ["The line at 501 cm⁻¹ is 73% as strong as the strongest, so the calculation's error could make them change places.", "In the vibration at 351 cm⁻¹, with the largest move of an atom taken as 0.1 Å, the first-order changes of length include +0.03 to +0.10 Å for Si–S (2.10 to 2.25 Å long, and changing most at 2.25) and −0.09 to 0.00 Å for Cu–S (2.27 to 2.33 Å long, and changing most at 2.33).", "For the three strongest lines, the sites with at least 15% of the kinetic energy are: S3 (53%) and S1 (27%) in the A′ line at 351 cm⁻¹; Si (55%) and S2 (27%) in the A′ line at 501 cm⁻¹; S2 (70%) and Cu2 (17%) in the A′ line at 275 cm⁻¹. An element's sites are numbered in the structure's order.", "With a least direct gap of only 1.62 eV in r²SCAN, the Raman strengths are rough, and in our test a gap of 1.2 eV gave ZnO the wrong strongest line. They grow fast as a gap narrows, so any error in the gap shows in them, and a laser of 2.33 eV that is near the real gap, or above it, gives other strengths, by resonance.", "Polar modes are given at their transverse frequencies, with only the Raman area that is scattered within about 15 cm⁻¹ of those. Their longitudinal and oblique waves scatter at other frequencies, up to 581 cm⁻¹, and are left out of the lines, the total and the shares.", "A separate calculation of its harmonic spectrum, by frozen waves, found no imaginary mode at its own wavevectors."]}, "run_times": {"this_property": ["r²SCAN DFPT Γ-point phonons, permittivity and Born charges with their ground state (12 atoms, 80 k-points, further k-points of its own for the field's response): 86 s on 16 vCPUs (AMD EPYC).", "r²SCAN DFPT Raman tensors and χ⁽²⁾ with their ground state (12 atoms, 4×4×4 k-mesh, 6×6×6 k-mesh for the density and further k-points of its own for the field's response): 5.2 min on 16 vCPUs (AMD EPYC).", "Together these used 1.8 vCPU-hours."]}}